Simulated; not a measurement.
{"material": "ZrAl₃ on AlN(000-1)", "family": "contacts to nitride semiconductors", "design": {"semiconductor": "AlN", "face": "(000-1)", "contact": "ZrAl3"}, "name": "ZrAl₃ on AlN(000-1)", "semiconductor": "AlN", "semiconductor_face": "(000-1)", "contact": "ZrAl3", "contact_structure": "relaxed from COD 2100751", "contact_space_group": "I4/mmm", "spin": "none, so any magnetic order is left out", "terminating_element": null, "segregated_element": null, "method": "Periodic cells of alternating semiconductor and contact, each with two interfaces and its own orientation of the contact, which takes the strain. The learned potential PET-MAD chose each cell's endings and arrangement. Our DFT code then relaxed all but the semiconductor's middle in r²SCAN (PAW, 480 eV). A barrier joins r²SCAN's Fermi level to the bulk's HSE06 band edges through the electrostatic potential in that middle, with spin–orbit coupling in the valence edge. It is the named face's, and the interface energy is the mean of that face's and the opposite one's. The interface energy is against the bulk semiconductor and the strained contact, whose strain energy is the learned potential's, at the chemical potentials given, which are in the middle of any range that is left free, and against the pure element for any added atoms. That with no reservoir has each cell at the potentials that favour it least, of those that the two crystals allow. A relaxation has settled once its forces are under 0.12 eV/Å and the next step promises under 0.03 eV, or once they are under 0.35 eV/Å and two steps have gained under 0.03 eV.", "check_against_measurements": {"summary": "This method failed its comparison with measurements on such contacts. Against published electron barriers of 13 contacts on GaN and AlN, it was 1.16 eV off (root mean square), though studies of n-type and p-type layers differ by more than that among themselves. Within one study, the difference between two contacts was 1.00 eV off, which is worse than the 0.42 eV of predicting none. AlGaN₂, BN, most compounds and interface energies are unchecked. That comparison came before the search was made to favour stoichiometric faces, and a rerun of most of its cases was still worse than predicting none. The calculated gaps of GaN and AlN are 3.15 and 5.61 eV, against a measured 3.43 (Liu et al., MRS Proceedings) and 6.02 (Physical Review B 82, 075208, 2010). So these values are this method's, and aren't known to be a real contact's.", "properties": {}}, "notes": ["on this polar face the barrier is rough, as the potential's slope in the semiconductor's middle is followed in a straight line to the face", "every interface is clean and at 0 K; the search lets the outer 3 to 4 Å of each crystal mix, which for a reactive metal can take up most or all of the contact, as that may be only 11 Å thick", "the search is short and can miss the lowest arrangement, and the barriers have no image lowering or band bending", "the k-mesh is shifted to leave out the zone's centre, so states at a band's very edge aren't sampled; a negative barrier means that the Fermi level lies in the band, and its size is rough", "VASP supplied the band edges' small steps from the k-mesh to the true extrema, and the spin–orbit shift", "in choosing the cells, any more or less N than a stoichiometric face has was priced at whichever end of the semiconductor's range of chemical potentials favours it least", "the search could add or remove outer atoms, so the element that meets the contact needn't be the one that usually ends this face"], "electron_barrier_eV": 2.0, "hole_barrier_eV": 3.6, "hse06_band_gap_eV": 5.61, "interface_energy_J_per_m2": 1.96, "interface_energy_with_no_reservoir_J_per_m2": 2.17, "values_are": "means over the cells", "cells_without_a_result": 0, "barrier_standard_error_eV": 0.19, "barrier_standard_error_is": "from the 0.27 eV by which such a contact's cells usually scatter", "chemical_potentials_against_the_elements_eV": {"Al": -0.35, "N": -2.91, "Zr": -1.06}, "cells": [{"contact_face": "(001)", "contact_strains_percent": [-1.2, -4.9], "area_angstrom2": 75.2, "formula": "Al150N81Zr20", "electron_barrier_eV": 1.87, "hole_barrier_eV": 3.74, "interface_energy_J_per_m2": 1.85, "rough_electron_barrier_at_the_opposite_face_eV": 2.96, "k_mesh": [6, 2, 1], "largest_force_eV_per_angstrom": 0.011, "relaxation_settled": true, "thickest_mixed_layer_angstrom": 0.0, "contact_atoms": 89, "contact_atoms_over_3.6_angstrom_from_the_semiconductors": 70, "structure_from_the_learned_potential": {"lattice_angstrom": [[4.659, 2.69, 0.0], [-9.318, 10.759, 0.0], [-4.241, 4.563, 42.728]], "species": ["Al", "Al", "Al", "Zr", "Zr", "Zr", "Al", "Al", "Zr", "Zr", "Al", "Al", "Al", "Al", "Al", "Al", "Al", "Al", "Al", "Al", "Al", "Al", "Al", "Al", "Al", "Al", "Al", "Al", "Al", "N", "N", "N", "N", "N", "N", "N", "N", "N", "Al", "Al", "Al", "Al", "Al", "Al", "Al", "Al", "Al", "N", "N", "N", "N", "N", "N", "N", "N", "N", "Al", "Al", "Al", "Al", "Al", "Al", "Al", "Al", "Al", "N", "N", "N", "N", "N", "N", "N", "N", "N", "Al", "Al", "Al", "Al", "Al", "Al", "Al", "Al", "Al", "N", "N", "N", "N", "N", "N", "N", "N", "N", "Al", "Al", "Al", "Al", "Al", "Al", "Al", "Al", "Al", "N", "N", "N", "N", "N", "N", "N", "N", "N", "Al", "Al", "Al", "Al", "Al", "Al", "Al", "Al", "Al", "N", "N", "N", "N", "N", "N", "N", "N", "N", "Al", "Al", "Al", "Al", "Al", "Al", "Al", "Al", "Al", "N", "N", "N", "N", "N", "N", "N", "N", "N", "Al", "Al", "Al", "Al", "Al", "Al", "Al", "Al", "Al", "N", "N", "N", "N", "N", "N", "N", "N", "N", "Al", "Al", "Al", "Al", "Al", "Al", "Al", "Al", "Al", "N", "N", "N", "N", "N", "N", "N", "N", "N", "Al", "Al", "Al", "Al", "Al", "Al", "Al", "Al", "Al", "Zr", "Zr", "Zr", "Zr", "Zr", "Al", "Al", "Al", "Al", "Al", "Al", "Al", "Al", "Al", "Al", "Al", "Al", "Al", "Al", "Al", "Al", "Al", "Al", "Al", "Al", "Zr", "Zr", "Zr", "Zr", "Zr", "Al", "Al", "Al", "Al", "Al", "Al", "Al", "Al", "Al", "Al", "Zr", "Zr", "Zr", "Zr", "Zr", "Al", "Al", "Al", "Al", "Al", "Al", "Al", "Al", "Al", "Al", "Al", "Al", "Al", "Al", "Al"], "cartesian_positions_angstrom": [[-6.95, 10.316, -15.082], [-0.426, 4.399, -15.09], [-4.153, 5.475, -15.086], [-4.622, 11.661, -15.131], [-1.824, 6.817, -15.128], [1.901, 5.747, -15.128], [-3.221, 9.24, -15.062], [3.3, 3.324, -15.064], [0.973, 1.976, -15.1], [-5.552, 7.898, -15.097], [-2.77, 11.118, -12.976], [-8.825, 10.845, -12.976], [-1.368, 8.697, -12.966], [-0.898, 2.513, -12.966], [0.039, 6.292, -12.95], [-2.278, 4.928, -12.948], [1.428, 3.897, -12.896], [-3.662, 7.33, -12.893], [-6.466, 12.199, -12.878], [-5.079, 9.799, -12.875], [-6.21, 10.758, -10.276], [-3.112, 5.381, -10.271], [-0.003, 5.37, -10.273], [-4.63, 8.075, -10.264], [1.574, 2.708, -10.267], [-1.557, 8.087, -10.259], [-1.539, 2.675, -10.256], [4.652, 2.688, -10.251], [-3.11, 10.751, -10.252], [1.558, 6.268, -9.679], [-1.556, 6.284, -9.677], [-6.204, 8.962, -9.669], [1.554, 0.903, -9.669], [-4.658, 11.654, -9.659], [-4.653, 6.276, -9.654], [0.004, 3.589, -9.655], [3.118, 3.583, -9.632], [-3.101, 8.975, -9.631], [1.554, 6.274, -7.755], [-1.553, 6.278, -7.754], [-6.21, 8.965, -7.749], [1.554, 0.898, -7.749], [-4.658, 6.276, -7.745], [-4.659, 11.656, -7.744], [0.001, 3.588, -7.746], [3.108, 3.585, -7.735], [-3.104, 8.968, -7.734], [0.0, 5.382, -7.183], [-6.212, 10.758, -7.18], [-3.103, 5.377, -7.183], [-1.553, 2.691, -7.176], [-1.55, 8.067, -7.175], [-9.313, 10.758, -7.175], [-3.105, 10.762, -7.174], [-4.66, 8.069, -7.174], [1.551, 2.688, -7.174], [-6.212, 10.759, -5.266], [-4.659, 8.068, -5.262], [-3.104, 10.761, -5.263], [-3.104, 5.378, -5.268], [-1.551, 8.068, -5.264], [-1.553, 2.692, -5.264], [0.0, 5.38, -5.268], [0.002, -0.001, -5.263], [1.553, 2.689, -5.263], [1.554, 0.896, -4.686], [-6.211, 8.967, -4.686], [-4.659, 11.654, -4.687], [-4.657, 6.274, -4.688], [-3.105, 8.966, -4.688], [-3.107, 3.586, -4.688], [-1.553, 6.274, -4.688], [3.107, 3.587, -4.688], [-0.0, 3.587, -4.688], [1.553, 0.897, -2.781], [-6.212, 8.966, -2.781], [-4.659, 11.656, -2.781], [-4.659, 6.276, -2.781], [-3.106, 8.966, -2.781], [-3.106, 3.586, -2.781], [-1.553, 6.276, -2.781], [3.106, 3.586, -2.781], [0.0, 3.586, -2.781], [-6.212, 10.759, -2.193], [-4.659, 8.069, -2.193], [-3.106, 10.759, -2.193], [-3.106, 5.38, -2.193], [-1.553, 8.069, -2.193], [-1.553, 2.69, -2.193], [0.0, 5.38, -2.193], [0.0, 0.0, -2.193], [1.553, 2.69, -2.193], [-6.212, 10.759, -0.294], [-4.659, 8.069, -0.294], [-3.106, 10.759, -0.294], [-3.106, 5.38, -0.294], [-1.553, 8.069, -0.294], [-1.553, 2.69, -0.294], [0.0, 5.38, -0.294], [0.0, 0.0, -0.294], [1.553, 2.69, -0.294], [1.553, 0.897, 0.294], [-6.212, 8.966, 0.294], [-4.659, 11.656, 0.294], [-4.659, 6.276, 0.294], [-3.106, 8.966, 0.294], [-3.106, 3.586, 0.294], [-1.553, 6.276, 0.294], [3.106, 3.586, 0.294], [0.0, 3.586, 0.294], [1.553, 0.897, 2.193], [-6.212, 8.966, 2.193], [-4.659, 11.656, 2.193], [-4.659, 6.276, 2.193], [-3.106, 8.966, 2.193], [-3.106, 3.586, 2.193], [-1.553, 6.276, 2.193], [3.106, 3.586, 2.193], [0.0, 3.586, 2.193], [-6.212, 10.759, 2.781], [-4.659, 8.069, 2.781], [-3.106, 10.759, 2.781], [-3.106, 5.38, 2.781], [-1.553, 8.069, 2.781], [-1.553, 2.69, 2.781], [0.0, 5.38, 2.781], [0.0, 0.0, 2.781], [1.553, 2.69, 2.781], [-6.212, 10.763, 4.668], [-4.658, 8.07, 4.667], [-3.105, 10.76, 4.666], [-3.103, 5.376, 4.672], [-1.55, 8.066, 4.668], [-1.553, 2.69, 4.675], [0.004, 5.378, 4.675], [-0.001, 0.002, 4.672], [1.552, 2.693, 4.675], [1.551, 0.899, 5.281], [-6.212, 8.97, 5.271], [-4.658, 11.656, 5.277], [-4.657, 6.274, 5.274], [-3.104, 8.965, 5.269], [-3.104, 3.584, 5.297], [-1.55, 6.271, 5.282], [3.104, 3.588, 5.294], [-0.004, 3.585, 5.294], [-3.101, 8.962, 7.146], [-6.213, 8.976, 7.149], [-4.659, 6.28, 7.153], [-4.653, 11.653, 7.157], [1.549, 0.9, 7.162], [-1.55, 6.27, 7.163], [-0.008, 3.583, 7.18], [3.102, 3.587, 7.181], [-3.104, 3.586, 7.186], [-4.662, 8.078, 7.76], [-1.549, 8.063, 7.766], [-3.094, 10.751, 7.769], [-6.212, 10.77, 7.778], [-4.658, 13.442, 7.786], [1.545, 2.689, 7.797], [-3.11, 5.389, 7.794], [0.002, 5.375, 7.805], [-1.556, 2.686, 7.833], [-4.672, 8.102, 9.627], [-1.546, 8.055, 9.636], [-3.069, 10.732, 9.64], [-4.638, 13.416, 9.657], [-6.21, 10.783, 9.652], [1.539, 2.684, 9.671], [-3.118, 5.425, 9.668], [0.005, 5.376, 9.682], [-1.556, 2.683, 9.723], [-3.1, 8.928, 10.257], [-6.214, 9.002, 10.262], [-4.704, 6.318, 10.265], [-4.614, 11.613, 10.272], [1.539, 0.896, 10.287], [-1.539, 6.276, 10.291], [3.109, 3.538, 10.3], [-3.113, 3.631, 10.306], [0.0, 3.586, 10.337], [-3.289, 3.895, 12.17], [3.229, 3.263, 12.172], [-4.963, 6.592, 12.158], [-4.406, 11.313, 12.163], [-3.049, 8.642, 12.172], [-6.318, 9.259, 12.176], [1.414, 0.985, 12.22], [-1.447, 6.167, 12.222], [0.012, 3.584, 12.264], [-2.344, 10.298, 14.284], [-3.263, 6.508, 14.311], [-6.079, 11.401, 14.317], [-0.423, 1.724, 14.39], [0.411, 5.43, 14.392], [-4.675, 8.953, 14.416], [-8.397, 10.042, 14.445], [-0.947, 7.865, 14.44], [-1.902, 4.068, 14.48], [1.886, 3.084, 14.5], [-0.009, 3.578, 16.641], [3.745, 2.514, 16.606], [-2.798, 8.423, 16.572], [-3.764, 4.638, 16.603], [-6.544, 9.485, 16.573], [2.322, 4.924, 16.626], [1.415, 1.166, 16.611], [-5.123, 7.078, 16.571], [-1.435, 5.986, 16.608], [-4.218, 10.832, 16.573], [0.449, 5.459, 18.805], [-0.469, 1.696, 18.806], [-2.341, 10.301, 18.772], [-3.276, 6.536, 18.785], [-6.062, 11.377, 18.788], [1.862, 3.04, 18.904], [-8.39, 10.03, 18.881], [-0.947, 7.884, 18.88], [-1.88, 4.115, 18.903], [-4.669, 8.956, 18.865], [-1.413, 6.002, 20.982], [2.319, 4.923, 20.988], [-4.2, 10.837, 20.972], [-5.139, 7.077, 20.972], [1.391, 1.154, 20.982], [-3.742, 4.656, 20.983], [-0.01, 3.577, 20.989], [-6.529, 9.492, 20.973], [-2.808, 8.419, 20.973], [3.722, 2.497, 20.983], [-0.941, 7.883, 23.063], [-1.871, 4.117, 23.065], [-8.391, 10.034, 23.061], [-4.664, 8.956, 23.06], [1.858, 3.039, 23.065], [0.458, 5.461, 23.188], [-0.473, 1.694, 23.196], [-2.337, 10.302, 23.179], [-3.271, 6.536, 23.188], [-6.062, 11.377, 23.182], [-1.406, 6.005, 25.365], [2.323, 4.926, 25.369], [-4.196, 10.848, 25.357], [-5.135, 7.073, 25.365], [1.387, 1.159, 25.366], [-3.734, 4.658, 25.366], [-0.005, 3.581, 25.366], [-6.523, 9.5, 25.356], [-2.806, 8.421, 25.364], [3.715, 2.506, 25.367]]}, "structure_relaxed_in_r2scan": {"lattice_angstrom": [[4.659, 2.69, 0.0], [-9.318, 10.759, 0.0], [-4.175, 4.599, 42.636]], "species": ["Al", "Al", "Al", "Zr", "Zr", "Zr", "Al", "Al", "Zr", "Zr", "Al", "Al", "Al", "Al", "Al", "Al", "Al", "Al", "Al", "Al", "Al", "Al", "Al", "Al", "Al", "Al", "Al", "Al", "Al", "N", "N", "N", "N", "N", "N", "N", "N", "N", "Al", "Al", "Al", "Al", "Al", "Al", "Al", "Al", "Al", "N", "N", "N", "N", "N", "N", "N", "N", "N", "Al", "Al", "Al", "Al", "Al", "Al", "Al", "Al", "Al", "N", "N", "N", "N", "N", "N", "N", "N", "N", "Al", "Al", "Al", "Al", "Al", "Al", "Al", "Al", "Al", "N", "N", "N", "N", "N", "N", "N", "N", "N", "Al", "Al", "Al", "Al", "Al", "Al", "Al", "Al", "Al", "N", "N", "N", "N", "N", "N", "N", "N", "N", "Al", "Al", "Al", "Al", "Al", "Al", "Al", "Al", "Al", "N", "N", "N", "N", "N", "N", "N", "N", "N", "Al", "Al", "Al", "Al", "Al", "Al", "Al", "Al", "Al", "N", "N", "N", "N", "N", "N", "N", "N", "N", "Al", "Al", "Al", "Al", "Al", "Al", "Al", "Al", "Al", "N", "N", "N", "N", "N", "N", "N", "N", "N", "Al", "Al", "Al", "Al", "Al", "Al", "Al", "Al", "Al", "N", "N", "N", "N", "N", "N", "N", "N", "N", "Al", "Al", "Al", "Al", "Al", "Al", "Al", "Al", "Al", "Zr", "Zr", "Zr", "Zr", "Zr", "Al", "Al", "Al", "Al", "Al", "Al", "Al", "Al", "Al", "Al", "Al", "Al", "Al", "Al", "Al", "Al", "Al", "Al", "Al", "Al", "Zr", "Zr", "Zr", "Zr", "Zr", "Al", "Al", "Al", "Al", "Al", "Al", "Al", "Al", "Al", "Al", "Zr", "Zr", "Zr", "Zr", "Zr", "Al", "Al", "Al", "Al", "Al", "Al", "Al", "Al", "Al", "Al", "Al", "Al", "Al", "Al", "Al"], "cartesian_positions_angstrom": [[-7.024, 10.266, -15.096], [-0.506, 4.341, -15.055], [-4.237, 5.426, -15.057], [-4.694, 11.609, -15.155], [-1.908, 6.766, -15.122], [1.82, 5.689, -15.119], [-3.283, 9.197, -15.027], [3.234, 3.278, -15.028], [0.906, 1.925, -15.084], [-5.619, 7.859, -15.081], [-2.845, 11.089, -12.969], [-8.888, 10.783, -12.964], [-1.419, 8.642, -12.916], [-0.971, 2.481, -12.916], [-0.029, 6.217, -12.95], [-2.373, 4.904, -12.94], [1.383, 3.83, -12.823], [-3.726, 7.313, -12.828], [-6.504, 12.128, -12.893], [-5.144, 9.787, -12.87], [-6.189, 10.769, -10.302], [-3.102, 5.38, -10.291], [-0.003, 5.382, -10.29], [-4.609, 8.06, -10.273], [1.564, 2.744, -10.274], [-1.559, 8.096, -10.288], [-1.533, 2.671, -10.288], [4.65, 2.684, -10.291], [-3.118, 10.753, -10.29], [1.564, 6.266, -9.683], [-1.555, 6.293, -9.678], [-6.197, 8.959, -9.702], [1.558, 0.916, -9.707], [-4.651, 11.66, -9.656], [-4.647, 6.266, -9.648], [-0.008, 3.604, -9.643], [3.127, 3.583, -9.633], [-3.098, 8.985, -9.632], [1.559, 6.274, -7.774], [-1.551, 6.284, -7.772], [-6.205, 8.965, -7.781], [1.556, 0.904, -7.785], [-4.653, 6.273, -7.757], [-4.652, 11.66, -7.764], [-0.002, 3.594, -7.754], [3.115, 3.588, -7.752], [-3.1, 8.973, -7.751], [0.002, 5.389, -7.17], [-6.211, 10.76, -7.185], [-3.097, 5.377, -7.172], [-1.552, 2.692, -7.162], [-1.55, 8.071, -7.162], [-9.305, 10.762, -7.168], [-3.098, 10.768, -7.167], [-4.658, 8.071, -7.17], [1.555, 2.69, -7.17], [-6.211, 10.76, -5.28], [-4.659, 8.071, -5.273], [-3.102, 10.764, -5.272], [-3.102, 5.379, -5.274], [-1.551, 8.07, -5.269], [-1.552, 2.692, -5.269], [0.002, 5.384, -5.274], [0.006, 0.002, -5.273], [1.555, 2.689, -5.273], [1.557, 0.897, -4.676], [-6.21, 8.97, -4.676], [-4.659, 11.656, -4.68], [-4.656, 6.277, -4.678], [-3.105, 8.968, -4.678], [-3.105, 3.588, -4.674], [-1.552, 6.277, -4.675], [3.109, 3.586, -4.678], [0.002, 3.589, -4.678], [1.553, 0.897, -2.781], [-6.212, 8.966, -2.781], [-4.659, 11.656, -2.781], [-4.659, 6.276, -2.781], [-3.106, 8.966, -2.781], [-3.106, 3.586, -2.781], [-1.553, 6.276, -2.781], [3.106, 3.586, -2.781], [0.0, 3.586, -2.781], [-6.212, 10.759, -2.193], [-4.659, 8.069, -2.193], [-3.106, 10.759, -2.193], [-3.106, 5.38, -2.193], [-1.553, 8.069, -2.193], [-1.553, 2.69, -2.193], [0.0, 5.38, -2.193], [0.0, 0.0, -2.193], [1.553, 2.69, -2.193], [-6.212, 10.759, -0.294], [-4.659, 8.069, -0.294], [-3.106, 10.759, -0.294], [-3.106, 5.38, -0.294], [-1.553, 8.069, -0.294], [-1.553, 2.69, -0.294], [0.0, 5.38, -0.294], [0.0, 0.0, -0.294], [1.553, 2.69, -0.294], [1.553, 0.897, 0.294], [-6.212, 8.966, 0.294], [-4.659, 11.656, 0.294], [-4.659, 6.276, 0.294], [-3.106, 8.966, 0.294], [-3.106, 3.586, 0.294], [-1.553, 6.276, 0.294], [3.106, 3.586, 0.294], [0.0, 3.586, 0.294], [1.553, 0.897, 2.193], [-6.212, 8.966, 2.193], [-4.659, 11.656, 2.193], [-4.659, 6.276, 2.193], [-3.106, 8.966, 2.193], [-3.106, 3.586, 2.193], [-1.553, 6.276, 2.193], [3.106, 3.586, 2.193], [0.0, 3.586, 2.193], [-6.212, 10.759, 2.781], [-4.659, 8.069, 2.781], [-3.106, 10.759, 2.781], [-3.106, 5.38, 2.781], [-1.553, 8.069, 2.781], [-1.553, 2.69, 2.781], [0.0, 5.38, 2.781], [0.0, 0.0, 2.781], [1.553, 2.69, 2.781], [-6.212, 10.764, 4.675], [-4.658, 8.071, 4.675], [-3.104, 10.761, 4.674], [-3.102, 5.378, 4.679], [-1.549, 8.067, 4.677], [-1.553, 2.691, 4.681], [0.004, 5.379, 4.682], [-0.001, 0.003, 4.68], [1.552, 2.694, 4.682], [1.552, 0.9, 5.274], [-6.212, 8.972, 5.266], [-4.657, 11.657, 5.27], [-4.655, 6.277, 5.268], [-3.102, 8.967, 5.263], [-3.103, 3.587, 5.287], [-1.549, 6.273, 5.276], [3.106, 3.59, 5.284], [-0.003, 3.587, 5.285], [-3.098, 8.965, 7.155], [-6.212, 8.978, 7.159], [-4.656, 6.282, 7.162], [-4.652, 11.653, 7.165], [1.552, 0.902, 7.17], [-1.544, 6.272, 7.173], [-0.004, 3.588, 7.187], [3.105, 3.59, 7.186], [-3.1, 3.591, 7.191], [-4.661, 8.081, 7.74], [-1.545, 8.065, 7.745], [-3.094, 10.754, 7.753], [-6.211, 10.774, 7.761], [-4.656, 13.443, 7.765], [1.548, 2.693, 7.772], [-3.106, 5.392, 7.777], [0.01, 5.379, 7.786], [-1.554, 2.69, 7.812], [-4.671, 8.103, 9.629], [-1.542, 8.059, 9.636], [-3.069, 10.735, 9.65], [-4.641, 13.42, 9.658], [-6.209, 10.79, 9.661], [1.54, 2.685, 9.667], [-3.11, 5.43, 9.678], [0.02, 5.384, 9.689], [-1.551, 2.689, 9.728], [-3.097, 8.926, 10.22], [-6.213, 9.01, 10.229], [-4.7, 6.323, 10.234], [-4.611, 11.621, 10.251], [1.534, 0.901, 10.248], [-1.525, 6.279, 10.251], [3.109, 3.543, 10.265], [-3.098, 3.642, 10.292], [0.009, 3.593, 10.294], [-3.286, 3.917, 12.176], [3.21, 3.274, 12.154], [-4.929, 6.59, 12.134], [-4.442, 11.306, 12.146], [-3.019, 8.666, 12.136], [-6.329, 9.221, 12.144], [1.425, 1.028, 12.175], [-1.452, 6.166, 12.176], [0.053, 3.58, 12.218], [-2.358, 10.298, 14.229], [-3.246, 6.484, 14.253], [-6.111, 11.383, 14.266], [-0.422, 1.726, 14.341], [0.382, 5.412, 14.346], [-4.677, 8.938, 14.329], [-8.424, 10.029, 14.369], [-0.945, 7.868, 14.376], [-1.92, 4.05, 14.488], [1.888, 3.079, 14.492], [-0.02, 3.569, 16.608], [3.736, 2.508, 16.571], [-2.801, 8.426, 16.539], [-3.774, 4.621, 16.573], [-6.56, 9.465, 16.54], [2.312, 4.912, 16.592], [1.404, 1.146, 16.577], [-5.12, 7.065, 16.531], [-1.444, 5.983, 16.577], [-4.241, 10.824, 16.532], [0.444, 5.45, 18.752], [-0.481, 1.684, 18.754], [-2.349, 10.292, 18.714], [-3.283, 6.526, 18.727], [-6.073, 11.365, 18.728], [1.848, 3.027, 18.858], [-8.403, 10.021, 18.84], [-0.955, 7.873, 18.84], [-1.885, 4.106, 18.859], [-4.677, 8.944, 18.825], [-1.417, 5.99, 20.928], [2.31, 4.912, 20.932], [-4.209, 10.827, 20.919], [-5.147, 7.067, 20.917], [1.381, 1.144, 20.929], [-3.748, 4.648, 20.927], [-0.018, 3.567, 20.933], [-6.538, 9.485, 20.92], [-2.817, 8.409, 20.918], [3.711, 2.487, 20.927], [-0.953, 7.874, 22.988], [-1.881, 4.108, 22.99], [-8.404, 10.023, 22.99], [-4.676, 8.945, 22.988], [1.846, 3.026, 22.994], [0.449, 5.452, 23.15], [-0.485, 1.684, 23.153], [-2.348, 10.294, 23.152], [-3.281, 6.526, 23.15], [-6.073, 11.366, 23.15], [-1.415, 5.995, 25.29], [2.316, 4.912, 25.289], [-4.208, 10.837, 25.291], [-5.149, 7.058, 25.297], [1.379, 1.142, 25.295], [-3.744, 4.648, 25.284], [-0.012, 3.567, 25.285], [-6.533, 9.486, 25.287], [-2.82, 8.407, 25.29], [3.702, 2.491, 25.294]]}}, {"contact_face": "(101)", "contact_strains_percent": [4.8, 1.4], "area_angstrom2": 75.2, "formula": "Al119N81Zr12", "electron_barrier_eV": 2.14, "hole_barrier_eV": 3.47, "interface_energy_J_per_m2": 2.07, "rough_electron_barrier_at_the_opposite_face_eV": 2.48, "k_mesh": [4, 4, 1], "largest_force_eV_per_angstrom": 0.046, "relaxation_settled": true, "thickest_mixed_layer_angstrom": 0.0, "contact_atoms": 50, "contact_atoms_over_3.6_angstrom_from_the_semiconductors": 33, "structure_from_the_learned_potential": {"lattice_angstrom": [[-7.765, -2.69, 0.0], [4.659, -8.069, 0.0], [-5.282, 1.718, 35.045]], "species": ["Al", "Al", "Al", "Al", "Al", "Al", "Zr", "Zr", "Al", "Al", "Zr", "Zr", "Al", "Al", "Al", "Al", "Al", "Al", "Al", "Al", "Al", "Al", "Al", "N", "N", "N", "N", "N", "N", "N", "N", "N", "Al", "Al", "Al", "Al", "Al", "Al", "Al", "Al", "Al", "N", "N", "N", "N", "N", "N", "N", "N", "N", "Al", "Al", "Al", "Al", "Al", "Al", "Al", "Al", "Al", "N", "N", "N", "N", "N", "N", "N", "N", "N", "Al", "Al", "Al", "Al", "Al", "Al", "Al", "Al", "Al", "N", "N", "N", "N", "N", "N", "N", "N", "N", "Al", "Al", "Al", "Al", "Al", "Al", "Al", "Al", "Al", "N", "N", "N", "N", "N", "N", "N", "N", "N", "Al", "Al", "Al", "Al", "Al", "Al", "Al", "Al", "Al", "N", "N", "N", "N", "N", "N", "N", "N", "N", "Al", "Al", "Al", "Al", "Al", "Al", "Al", "Al", "Al", "N", "N", "N", "N", "N", "N", "N", "N", "N", "Al", "Al", "Al", "Al", "Al", "Al", "Al", "Al", "Al", "N", "N", "N", "N", "N", "N", "N", "N", "N", "Al", "Al", "Al", "Al", "Al", "Al", "Al", "Al", "Al", "N", "N", "N", "N", "N", "N", "N", "N", "N", "Al", "Al", "Al", "Al", "Al", "Al", "Al", "Al", "Al", "Al", "Zr", "Zr", "Al", "Al", "Zr", "Zr", "Al", "Al", "Al", "Al", "Al", "Al", "Al", "Al", "Al", "Al", "Zr", "Zr", "Al", "Al", "Zr", "Zr", "Al", "Al", "Al", "Al"], "cartesian_positions_angstrom": [[-3.888, -6.668, -14.851], [0.041, -5.356, -14.847], [-1.312, -7.997, -14.564], [2.596, -6.688, -14.468], [-3.324, -1.492, -14.151], [-7.253, -2.866, -14.062], [-0.673, -2.978, -13.398], [-4.635, -4.343, -13.223], [-2.039, -5.589, -12.961], [1.847, -4.368, -12.756], [-3.3, -8.224, -12.64], [0.459, -7.038, -12.606], [-0.798, -9.732, -12.529], [3.007, -8.47, -12.458], [-3.102, -5.402, -10.377], [1.519, -2.68, -10.346], [-1.531, -2.632, -10.327], [-0.022, -5.278, -10.32], [-1.496, -8.138, -10.283], [-4.636, -2.729, -10.234], [-3.123, -10.687, -10.17], [2.99, -5.413, -10.182], [1.625, -8.107, -10.168], [-3.113, -7.234, -9.798], [0.028, -7.129, -9.78], [-4.655, -4.537, -9.739], [-1.587, -4.457, -9.704], [0.021, -1.754, -9.665], [-3.098, -1.827, -9.634], [1.51, -4.432, -9.624], [-1.518, -9.891, -9.598], [3.1, -7.153, -9.51], [-3.108, -7.185, -7.792], [0.005, -7.154, -7.777], [-1.562, -4.473, -7.778], [-4.66, -4.502, -7.775], [0.008, -1.787, -7.741], [-3.098, -1.811, -7.727], [1.536, -4.459, -7.72], [-1.54, -9.876, -7.702], [3.108, -7.168, -7.647], [-1.546, -8.058, -7.213], [-3.105, -5.396, -7.22], [-0.013, -5.379, -7.193], [1.529, -8.075, -7.175], [-1.54, -2.692, -7.172], [-4.645, -2.718, -7.173], [-4.66, -8.043, -7.17], [-6.208, -5.365, -7.166], [-7.756, -2.694, -7.139], [-4.651, -2.702, -5.26], [-3.104, -5.384, -5.283], [-1.547, -2.694, -5.262], [0.006, -0.005, -5.241], [-1.552, -8.062, -5.274], [-0.006, -5.38, -5.269], [-6.208, -5.374, -5.257], [1.54, -8.072, -5.256], [-4.657, -8.055, -5.255], [-1.545, -9.858, -4.695], [-4.652, -4.49, -4.687], [-3.104, -1.796, -4.689], [3.101, -7.17, -4.698], [-3.101, -7.171, -4.692], [-1.557, -4.487, -4.694], [0.001, -1.797, -4.679], [-0.005, -7.171, -4.689], [1.547, -4.482, -4.692], [-1.553, -9.863, -2.781], [-4.659, -4.483, -2.781], [-3.106, -1.793, -2.781], [3.106, -7.173, -2.781], [-3.106, -7.173, -2.781], [-1.553, -4.483, -2.781], [0.0, -1.793, -2.781], [0.0, -7.173, -2.781], [1.553, -4.483, -2.781], [-4.659, -2.69, -2.193], [-3.106, -5.38, -2.193], [-1.553, -2.69, -2.193], [0.0, 0.0, -2.193], [-1.553, -8.069, -2.193], [0.0, -5.38, -2.193], [-6.212, -5.38, -2.193], [1.553, -8.069, -2.193], [-4.659, -8.069, -2.193], [-4.659, -2.69, -0.294], [-3.106, -5.38, -0.294], [-1.553, -2.69, -0.294], [0.0, 0.0, -0.294], [-1.553, -8.069, -0.294], [0.0, -5.38, -0.294], [-6.212, -5.38, -0.294], [1.553, -8.069, -0.294], [-4.659, -8.069, -0.294], [-1.553, -9.863, 0.294], [-4.659, -4.483, 0.294], [-3.106, -1.793, 0.294], [3.106, -7.173, 0.294], [-3.106, -7.173, 0.294], [-1.553, -4.483, 0.294], [0.0, -1.793, 0.294], [0.0, -7.173, 0.294], [1.553, -4.483, 0.294], [-1.553, -9.863, 2.193], [-4.659, -4.483, 2.193], [-3.106, -1.793, 2.193], [3.106, -7.173, 2.193], [-3.106, -7.173, 2.193], [-1.553, -4.483, 2.193], [0.0, -1.793, 2.193], [0.0, -7.173, 2.193], [1.553, -4.483, 2.193], [-4.659, -2.69, 2.781], [-3.106, -5.38, 2.781], [-1.553, -2.69, 2.781], [0.0, 0.0, 2.781], [-1.553, -8.069, 2.781], [0.0, -5.38, 2.781], [-6.212, -5.38, 2.781], [1.553, -8.069, 2.781], [-4.659, -8.069, 2.781], [-4.657, -2.694, 4.673], [-3.103, -5.379, 4.673], [-1.55, -2.69, 4.673], [0.001, -0.001, 4.675], [-1.555, -8.067, 4.674], [0.0, -5.376, 4.672], [-6.209, -5.382, 4.674], [1.552, -8.069, 4.673], [-4.659, -8.068, 4.67], [-1.55, -9.863, 5.272], [-4.656, -4.491, 5.287], [-3.104, -1.797, 5.279], [3.103, -7.168, 5.275], [-3.112, -7.169, 5.286], [-1.553, -4.482, 5.292], [0.004, -1.799, 5.284], [-0.002, -7.165, 5.273], [1.553, -4.485, 5.29], [-0.007, -7.155, 7.154], [-1.553, -9.864, 7.154], [3.096, -7.166, 7.156], [-3.11, -1.804, 7.161], [-3.113, -7.164, 7.172], [0.006, -1.799, 7.17], [-4.65, -4.501, 7.173], [1.559, -4.487, 7.176], [-1.547, -4.473, 7.18], [-1.557, -8.06, 7.745], [4.648, -8.067, 7.746], [1.537, -8.073, 7.748], [-4.665, -2.714, 7.77], [-6.204, -5.394, 7.808], [-1.55, -2.68, 7.806], [0.004, -5.364, 7.81], [-4.656, -8.07, 7.822], [-3.085, -5.376, 7.826], [1.5, -8.086, 9.608], [-1.557, -8.042, 9.608], [4.643, -8.047, 9.607], [-4.685, -2.743, 9.643], [-6.191, -5.418, 9.689], [-1.55, -2.641, 9.689], [0.012, -5.352, 9.698], [3.112, -5.395, 9.717], [-3.055, -5.372, 9.719], [-1.57, -9.845, 10.158], [3.064, -7.226, 10.259], [-3.167, -1.814, 10.245], [-0.018, -7.147, 10.236], [0.052, -1.748, 10.259], [-3.088, -7.173, 10.323], [-4.634, -4.546, 10.327], [-1.511, -4.413, 10.372], [1.567, -4.509, 10.391], [-1.467, -9.555, 12.006], [2.706, -7.502, 12.122], [0.306, -1.432, 12.12], [-3.454, -1.8, 12.147], [-0.045, -7.206, 12.172], [-4.666, -4.857, 12.238], [-2.892, -7.265, 12.246], [-1.232, -4.058, 12.265], [1.615, -4.845, 12.352], [-3.322, -9.525, 13.893], [-5.514, -3.023, 14.109], [-1.553, -1.56, 14.106], [0.935, -2.928, 14.275], [-2.946, -4.172, 14.316], [-0.402, -5.487, 14.626], [-4.29, -6.817, 14.675], [-1.503, -8.341, 15.381], [2.158, -7.064, 15.359], [-3.709, -1.729, 15.854], [0.201, -0.502, 15.98], [-1.101, -3.196, 16.297], [-5.001, -4.535, 16.313], [-2.396, -5.901, 16.649], [1.478, -4.59, 16.677], [0.184, -7.285, 17.272], [-3.695, -8.67, 17.183], [-1.068, -10.167, 17.843], [2.778, -8.82, 17.829], [-3.184, -3.388, 18.234], [0.686, -2.054, 18.256], [-0.648, -4.712, 18.606], [-4.496, -6.036, 18.589], [-1.906, -7.547, 19.108], [1.977, -6.202, 19.152], [0.719, -8.984, 19.759], [-3.214, -10.344, 19.776]]}, "structure_relaxed_in_r2scan": {"lattice_angstrom": [[-7.765, -2.69, 0.0], [4.659, -8.069, 0.0], [-5.238, 1.677, 34.999]], "species": ["Al", "Al", "Al", "Al", "Al", "Al", "Zr", "Zr", "Al", "Al", "Zr", "Zr", "Al", "Al", "Al", "Al", "Al", "Al", "Al", "Al", "Al", "Al", "Al", "N", "N", "N", "N", "N", "N", "N", "N", "N", "Al", "Al", "Al", "Al", "Al", "Al", "Al", "Al", "Al", "N", "N", "N", "N", "N", "N", "N", "N", "N", "Al", "Al", "Al", "Al", "Al", "Al", "Al", "Al", "Al", "N", "N", "N", "N", "N", "N", "N", "N", "N", "Al", "Al", "Al", "Al", "Al", "Al", "Al", "Al", "Al", "N", "N", "N", "N", "N", "N", "N", "N", "N", "Al", "Al", "Al", "Al", "Al", "Al", "Al", "Al", "Al", "N", "N", "N", "N", "N", "N", "N", "N", "N", "Al", "Al", "Al", "Al", "Al", "Al", "Al", "Al", "Al", "N", "N", "N", "N", "N", "N", "N", "N", "N", "Al", "Al", "Al", "Al", "Al", "Al", "Al", "Al", "Al", "N", "N", "N", "N", "N", "N", "N", "N", "N", "Al", "Al", "Al", "Al", "Al", "Al", "Al", "Al", "Al", "N", "N", "N", "N", "N", "N", "N", "N", "N", "Al", "Al", "Al", "Al", "Al", "Al", "Al", "Al", "Al", "N", "N", "N", "N", "N", "N", "N", "N", "N", "Al", "Al", "Al", "Al", "Al", "Al", "Al", "Al", "Al", "Al", "Zr", "Zr", "Al", "Al", "Zr", "Zr", "Al", "Al", "Al", "Al", "Al", "Al", "Al", "Al", "Al", "Al", "Zr", "Zr", "Al", "Al", "Zr", "Zr", "Al", "Al", "Al", "Al"], "cartesian_positions_angstrom": [[-3.908, -6.676, -14.867], [0.021, -5.347, -14.854], [-1.333, -7.999, -14.563], [2.554, -6.684, -14.495], [-3.37, -1.507, -14.141], [-7.268, -2.827, -14.061], [-0.704, -2.98, -13.395], [-4.664, -4.348, -13.303], [-2.059, -5.589, -12.964], [1.806, -4.322, -12.779], [-3.323, -8.218, -12.642], [0.435, -7.044, -12.6], [-0.821, -9.73, -12.513], [2.988, -8.452, -12.482], [-3.108, -5.4, -10.375], [1.531, -2.672, -10.356], [-1.529, -2.638, -10.401], [-0.035, -5.253, -10.33], [-1.502, -8.133, -10.29], [-4.643, -2.736, -10.259], [-3.116, -10.678, -10.24], [2.976, -5.413, -10.19], [1.614, -8.124, -10.197], [-3.12, -7.229, -9.779], [0.028, -7.123, -9.783], [-4.653, -4.533, -9.7], [-1.596, -4.457, -9.695], [0.023, -1.741, -9.683], [-3.1, -1.838, -9.644], [1.505, -4.428, -9.616], [-1.521, -9.888, -9.593], [3.093, -7.165, -9.532], [-3.107, -7.186, -7.81], [0.008, -7.153, -7.805], [-1.564, -4.472, -7.797], [-4.658, -4.504, -7.784], [0.008, -1.783, -7.779], [-3.096, -1.816, -7.757], [1.536, -4.459, -7.736], [-1.539, -9.879, -7.72], [3.108, -7.173, -7.677], [-1.544, -8.057, -7.205], [-3.103, -5.399, -7.2], [-0.012, -5.379, -7.183], [1.53, -8.077, -7.171], [-1.537, -2.691, -7.168], [-4.644, -2.715, -7.16], [-4.66, -8.048, -7.164], [-6.212, -5.365, -7.157], [-7.758, -2.693, -7.135], [-4.65, -2.7, -5.267], [-3.103, -5.385, -5.288], [-1.546, -2.692, -5.273], [0.004, -0.005, -5.252], [-1.55, -8.062, -5.286], [-0.006, -5.381, -5.278], [-6.211, -5.373, -5.266], [1.541, -8.073, -5.268], [-4.657, -8.058, -5.265], [-1.546, -9.857, -4.684], [-4.652, -4.49, -4.677], [-3.102, -1.795, -4.679], [3.101, -7.17, -4.685], [-3.101, -7.174, -4.682], [-1.556, -4.486, -4.684], [0.001, -1.795, -4.668], [-0.004, -7.171, -4.68], [1.548, -4.482, -4.682], [-1.553, -9.863, -2.781], [-4.659, -4.483, -2.781], [-3.106, -1.793, -2.781], [3.106, -7.173, -2.781], [-3.106, -7.173, -2.781], [-1.553, -4.483, -2.781], [0.0, -1.793, -2.781], [0.0, -7.173, -2.781], [1.553, -4.483, -2.781], [-4.659, -2.69, -2.193], [-3.106, -5.38, -2.193], [-1.553, -2.69, -2.193], [0.0, 0.0, -2.193], [-1.553, -8.069, -2.193], [0.0, -5.38, -2.193], [-6.212, -5.38, -2.193], [1.553, -8.069, -2.193], [-4.659, -8.069, -2.193], [-4.659, -2.69, -0.294], [-3.106, -5.38, -0.294], [-1.553, -2.69, -0.294], [0.0, 0.0, -0.294], [-1.553, -8.069, -0.294], [0.0, -5.38, -0.294], [-6.212, -5.38, -0.294], [1.553, -8.069, -0.294], [-4.659, -8.069, -0.294], [-1.553, -9.863, 0.294], [-4.659, -4.483, 0.294], [-3.106, -1.793, 0.294], [3.106, -7.173, 0.294], [-3.106, -7.173, 0.294], [-1.553, -4.483, 0.294], [0.0, -1.793, 0.294], [0.0, -7.173, 0.294], [1.553, -4.483, 0.294], [-1.553, -9.863, 2.193], [-4.659, -4.483, 2.193], [-3.106, -1.793, 2.193], [3.106, -7.173, 2.193], [-3.106, -7.173, 2.193], [-1.553, -4.483, 2.193], [0.0, -1.793, 2.193], [0.0, -7.173, 2.193], [1.553, -4.483, 2.193], [-4.659, -2.69, 2.781], [-3.106, -5.38, 2.781], [-1.553, -2.69, 2.781], [0.0, 0.0, 2.781], [-1.553, -8.069, 2.781], [0.0, -5.38, 2.781], [-6.212, -5.38, 2.781], [1.553, -8.069, 2.781], [-4.659, -8.069, 2.781], [-4.659, -2.692, 4.682], [-3.105, -5.378, 4.679], [-1.553, -2.687, 4.679], [-0.001, 0.001, 4.684], [-1.556, -8.066, 4.684], [-0.002, -5.374, 4.679], [-6.212, -5.381, 4.68], [1.549, -8.068, 4.682], [-4.661, -8.067, 4.676], [-1.551, -9.862, 5.266], [-4.658, -4.489, 5.274], [-3.106, -1.795, 5.274], [3.102, -7.167, 5.265], [-3.114, -7.167, 5.274], [-1.555, -4.478, 5.279], [0.002, -1.797, 5.275], [-0.003, -7.162, 5.267], [1.552, -4.483, 5.275], [-0.009, -7.152, 7.166], [-1.552, -9.862, 7.165], [3.091, -7.166, 7.161], [-3.111, -1.8, 7.176], [-3.115, -7.163, 7.176], [0.003, -1.797, 7.176], [-4.65, -4.497, 7.173], [1.554, -4.484, 7.174], [-1.55, -4.464, 7.18], [-1.56, -8.058, 7.721], [4.645, -8.064, 7.723], [1.536, -8.069, 7.734], [-4.665, -2.715, 7.752], [-6.204, -5.39, 7.781], [-1.55, -2.676, 7.793], [-0.002, -5.354, 7.78], [-4.665, -8.068, 7.788], [-3.086, -5.37, 7.793], [1.498, -8.075, 9.624], [-1.559, -8.04, 9.608], [4.638, -8.038, 9.601], [-4.685, -2.744, 9.652], [-6.193, -5.414, 9.681], [-1.556, -2.634, 9.708], [-0.002, -5.349, 9.69], [3.098, -5.396, 9.704], [-3.063, -5.372, 9.705], [-1.568, -9.845, 10.12], [3.066, -7.217, 10.238], [-3.169, -1.806, 10.216], [-0.029, -7.135, 10.188], [0.055, -1.744, 10.231], [-3.103, -7.17, 10.255], [-4.636, -4.55, 10.302], [-1.528, -4.413, 10.351], [1.552, -4.5, 10.351], [-1.438, -9.549, 11.984], [2.67, -7.425, 12.142], [0.262, -1.397, 12.086], [-3.421, -1.775, 12.134], [-0.06, -7.214, 12.16], [-4.684, -4.858, 12.206], [-2.915, -7.316, 12.18], [-1.222, -4.109, 12.243], [1.615, -4.863, 12.3], [-3.28, -9.57, 13.879], [-5.503, -3.047, 14.066], [-1.513, -1.597, 14.07], [0.949, -2.931, 14.257], [-2.934, -4.196, 14.312], [-0.371, -5.477, 14.575], [-4.304, -6.847, 14.575], [-1.386, -8.328, 15.212], [2.159, -7.141, 15.298], [-3.684, -1.744, 15.794], [0.222, -0.534, 15.952], [-1.064, -3.221, 16.262], [-4.986, -4.576, 16.27], [-2.385, -5.951, 16.591], [1.495, -4.617, 16.633], [0.187, -7.305, 17.242], [-3.661, -8.68, 17.098], [-1.046, -10.17, 17.776], [2.791, -8.848, 17.764], [-3.171, -3.419, 18.155], [0.714, -2.087, 18.194], [-0.624, -4.731, 18.565], [-4.488, -6.074, 18.55], [-1.896, -7.56, 19.068], [1.995, -6.213, 19.079], [0.736, -9.028, 19.704], [-3.188, -10.391, 19.709]]}}], "notes_on_the_results": {"notes": ["the search could add or remove atoms at the chemical potentials given, as if from a reservoir, and the interface energy includes what that gained; had the two crystals been their only source, with pure elements left over, the same cells would give 2.17 J/m², or less if those elements reacted in turn"]}, "run_times": ["structure search with the learned potential PET-MAD, 2 runs (212 to 251 atoms): 836 to 991 s each on 16 vCPUs (AMD EPYC, Intel Xeon).", "r²SCAN relaxation in our DFT code, 2 runs (212 to 251 atoms): 165 to 494 s each on 16 vCPUs (AMD EPYC).", "r²SCAN single point in our DFT code (251 atoms): 679 s on 16 vCPUs (AMD EPYC).", "r²SCAN single point in our DFT code (212 atoms): 181 s on 16 vCPUs (AMD EPYC)."]}